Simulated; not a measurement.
{"formula": "Mn4Ni15Sb", "space_group": "P4/mmm", "property": "orbital make-up of the electronic states", "method": {"name": "r²SCAN, with Löwdin's projections of the states", "program": "our DFT code", "known_error": "In our tests on 61 crystals, our DFT code and VASP agreed within 0.05 eV on a centre and 1 point on a share nine times in ten, but another choice of orbitals often changes a share by 10 to 60% of itself, and typically moves a centre by 0.1 eV, or by 0.3 for an early metal's d and 0.7 for a metal's p."}, "notes": ["Our DFT code projects the states on free atoms' orbitals, made orthogonal by Löwdin's method, and our own script averages over energy, so counts and shares are approximate.", "A shell's centre is the mean energy of the middle 80% of its filled states, over all its element's atoms, and its marks are the means around their 10% and 90% points. Its count includes its share of the bonds, so a formally empty shell has one too.", "Energies are from the Fermi level, and states are counted down to −12 eV, or −17 for Sb 5s and Sb 5p. A shell may have gaps between its marks, so its centre is a mean and needn't be a level. Weight in a distant band can pull a mark far out, and the centre too.", "Densities of states are of both spins, and are converged to about 5%, except beside narrow peaks and in dips. Those at the Fermi level are averaged over about 0.1 eV, so beside a steep edge they take in its tail.", "The rest of the states lies in shells that aren't named, such as most elements' outer s, or in no orbital, as between the atoms. Most metals' empty p shells aren't projected on, so their neighbours' counts and shares take in part of that weight.", "These states are calculated without spin–orbit coupling, which would split Sb 5p.", "The remaining notes are on the crystal's structure and ground state.", "r²SCAN can give a metal moments that are too large, or that the real one lacks, and can choose the wrong order."], "caution": "The crystal's structure or ground state is in some doubt; see the notes after the results.", "structure": {"cell": {"a": 3.59, "c": 17.797}, "sites": [["Mn", "2g", 0, 0, 0.206], ["Mn", "2g", 0, 0, 0.4018], ["Ni", "1c", 0.5, 0.5, 0], ["Ni", "2e", 0, 0.5, 0.5], ["Ni", "2h", 0.5, 0.5, 0.2041], ["Ni", "2h", 0.5, 0.5, 0.4017], ["Ni", "4i", 0, 0.5, 0.1068], ["Ni", "4i", 0, 0.5, 0.3034], ["Sb", "1a", 0, 0, 0]], "relaxed_in": "r²SCAN", "starting_structure": "a calculated one from the Alexandria database"}, "values": {"filled_shells": {"Mn 3d": {"electrons_per_atom": 5.7, "centre_eV": -2.56, "lower_mark_eV": -4.6, "upper_mark_eV": -0.8}, "Ni 3d": {"electrons_per_atom": 8.8, "centre_eV": -2.12, "lower_mark_eV": -4.0, "upper_mark_eV": -0.8}, "Sb 5s": {"electrons_per_atom": 1.6, "centre_eV": -11.0, "lower_mark_eV": -12.9, "upper_mark_eV": -4.1}, "Sb 5p": {"electrons_per_atom": 3.6, "centre_eV": -5.46, "lower_mark_eV": -7.7, "upper_mark_eV": -2.0}}, "states_at_the_fermi_level_per_eV_per_atom": 0.48, "mean_states_per_eV_per_atom_in_ranges_from_the_fermi_level": {"−1.5 to 0 eV": 1.87, "−0.3 to 0 eV": 0.54, "0 to 0.3 eV": 0.5, "0 to 1.5 eV": 0.41}, "shares_at_the_fermi_level_percent": {"Ni 3d": 74, "Mn 3d": 7, "Sb 5p": 3, "the rest": 16}, "states_at_the_fermi_level_per_eV_per_atom_of_its_element": {"Mn 3d": 0.18, "Ni 3d": 0.47, "Sb 5s": 0.041, "Sb 5p": 0.25}}, "ground_state": {"method": "r²SCAN", "program": "our DFT code", "energy_above_hull_meV_per_atom": 10, "magnetic_order": "ferromagnetic", "kind_of_order_is_decided_in_this_method": false}, "notes_on_the_results": {"notes": ["Within 1.5 eV of the Fermi level the density of states, per eV and atom and averaged over about 0.1 eV, is highest (2.88) at −1.15 eV. Within 1.5 eV of the Fermi level it is lowest (0.22) at +1.15 eV.", "The remaining notes are on the crystal's structure and ground state.", "The magnetic order is undecided, since the lowest states are too close to rank with confidence."]}, "run_times": {"this_property": ["Our DFT code, r²SCAN single point with density of states (20 atoms, 300 k-points, 1,296-point k-mesh for the density of states, spin-polarised): 3.1 min on 16 vCPUs (Intel Xeon)."]}}